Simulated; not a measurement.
{"formula": "PdAgAu4", "space_group": "C2/m", "property": "plasma frequency and Fermi velocity", "method": {"name": "r²SCAN", "program": "The DFT code and BoltzTraP2 26.3.1", "known_error": "In our tests on 28 metals, its plasma frequencies missed the measured ones by 13% in the median and were mostly too high, most of all in the magnets Fe and FeSn, at 1.7 and 2.6 times the measured."}, "notes": ["BoltzTraP2 interpolated the bands from 1482 irreducible k-points. The sums over the Fermi surface are at 300 K, without spin–orbit coupling. The plasma frequency is Drude's, unscreened. All electrons are taken to have one mean free path λ, which isn't calculated. Correlations that make electrons heavier are left out."], "values": {"plasma_frequency_eV": 7.12, "rms_fermi_velocity_1e5_m_per_s": 11.3, "resistivity_times_mean_free_path_1e-16_ohm_m2": 11.3, "lowest_plasma_frequency_eV": 6.68, "highest_plasma_frequency_eV": 7.44, "resistivity_times_mean_free_path_along_best_axis_1e-16_ohm_m2": 10.8, "resistivity_times_mean_free_path_along_worst_axis_1e-16_ohm_m2": 12.4}, "structure": {"cell": {"a": 7.613, "b": 4.83, "c": 5.651, "beta": 98.1}, "sites": [["Pd", "2a", 0, 0, 0], ["Ag", "2c", 0, 0, 0.5], ["Au", "4i", 0.3325, 0, 0.3285], ["Au", "4i", 0.3329, 0, 0.8322]], "relaxed_in": "r²SCAN", "starting_structure": "a calculated one from the Alexandria database"}, "ground_state": {"method": "r²SCAN", "program": "dft", "energy_above_hull_meV_per_atom": 25, "magnetic_order": "none"}, "notes_on_the_results": {"notes": ["The plasma frequency is 7.44 eV at 6° from c, 7.22 along b and 6.68 at 6° from the normal to the bc plane, with a root mean square of 7.12. On their own k-mesh, these sums have 0.26 states per eV and atom at the Fermi level.", "The resistivity times λ is 10.8 × 10⁻¹⁶ Ω m² at 10° from c, 10.9 along b and 12.4 at 10° from the normal to the bc plane, with a harmonic mean of 11.3."]}, "run_times": {"this_property": ["r²SCAN single point with band energies (6 atoms, 486 k-points, bands at 196 k-points): 51 s on 4 vCPUs (Intel Xeon).", "r²SCAN single point with band energies, 5 runs (6 atoms, 486 k-points): from 8 s (bands at 741 k-points) to 20 s (bands at 608 k-points) on 16 vCPUs, summing to 60 s.", "BoltzTraP2, band interpolation and Boltzmann transport, 3 runs (6 atoms, 4 bands): from 9 s (196 irreducible k-points) to 13 s (1,482 irreducible k-points) on 4 vCPUs (AMD EPYC), summing to 33 s.", "Together these used 22 vCPU-minutes."]}}